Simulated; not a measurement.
{"series": "Guests making the same hops into vacancies of amorphous Ta₄₀W₃₅Si₂₅, in which only the guest changes", "guest": "Y", "host": "amorphous Ta₄₀W₃₅Si₂₅", "what": "One Y atom on a site of Ta or W, hopping into a vacancy of that site's element beside it. A real glass needn't diffuse by vacancies, which can close up, above all when it's warm.", "method": "Plane-wave PAW DFT in our DFT code, in neutral cells at the host's own lattice, with a Gaussian smearing of 0.1 eV and no vibrational terms. r²SCAN relaxed the atoms to about 0.025 eV/Å, and ran climbing-image elastic bands to 0.06, at the one k-point (¼, ¼, ¼) and without the program's default test that a top has only one unstable direction. Its energies are single points with a search for lower electronic states, on a shifted 2×2×2 mesh, with a smooth cutoff centred on 510 eV, and are extrapolated to no smearing. PBEsol and RPBE have the same structures, scaled to the host's volume in that functional, with no relaxation or search of their own, so a very low barrier can come out negative. They start from r²SCAN's state, or for a foreign guest from V to Ni afresh, with a moment on it.", "search": "The learned potential PET-MAD-S 1.6 tried 24 random vacancies, each with up to three of its nearest like atoms. 22 stayed open at both ends of a hop with a barrier, and each took its easiest such hop. r²SCAN ran 12 of them for the host's own atom, and these are among those that it confirmed. So they aren't a fair sample of all its sites, and probably favour that atom over a guest. A guest starts from that atom's band. The potential also relaxed three bowed paths for it, and r²SCAN ran the lowest that went another way, if that was about as low. Other neighbours' hops, and the vacancy's way back round the guest, weren't tried.", "definitions": "The substitution energy is that of exchanging a host atom for the guest, with both elements as reservoirs. It and the binding count from any lower state to which the host relaxed once its atom was put back (host_settled_by_eV). A vacancy's formation energy is against its own element too. The binding is positive where the guest makes the vacancy cheaper to form. The barrier is the path's top over its start. The activation over the host's own atom is the guest's barrier, less that atom's on the same hop and less the binding. An element's reference is its crystal, relaxed in each functional: hexagonal close-packed Y (μB an atom: 0.7 in r²SCAN, though the real metal is no magnet); body-centred cubic Ta; body-centred cubic W. A rate is (kT/h) exp(−barrier/kT), with that prefactor assumed, for a guest that is already at the start. It ignores the hop back, and so is no rate of diffusion. Neighbours lie within 0.45 Å of the sum of the two covalent radii. Charges and volumes are Bader's, and are null where the program warned of unstable basins at or beside the guest, and for Be, whose charges proved erratic. Moments are Hirshfeld's, and in a host that is otherwise no magnet a small one on the cell alone may be an artefact. atoms_near lists those within 3.6 Å of the guest, by their x, y and z from it in Å. band is at the one k-point, and gives each image's distance of the guest from its start in Å, and its energy in eV. Of the other bands, an unfinished one was usually stopped as too high, so its top is no saddle, and one to no well ends under 0.05 eV below its top. band's_warnings are the program's own codes. estimated_change_at_a_relaxed_volume_eV comes from the pressures and the bulk modulus, and isn't included in any value.", "lab_check": "This sort of host hasn't been checked. In metallic glasses, changes between guests in the main method's mean activation over the host's own atom missed those in measured activation energies of diffusion by 105% of their size.", "known_errors": "Sites differ, and one guest's barriers in one host scatter by a median 60% of their mean. A missed path leaves a barrier too high. Twice as many bowed paths from another seed moved 48 barriers by a mean of 0.000 eV (0.0% of their mean size). Going from the one k-point to the mesh moved 1309 barriers of voids and vacancies by a mean of 0.05 eV (5% of their mean size), and a 3×3×3 mesh then moved 16 voids' barriers by a mean of 0.02 eV (1% of their mean size). VASP's r²SCAN, on the same structures, differed from 23 barriers by a mean of 0.005 eV (0.5% of their mean size). The test of a top's order left 13 voids' barriers unchanged, 12 of them in metallic glasses. Three more, in trial cells of nitrides, gave no comparison, as the repeat found a lower start. No larger cell was tried.", "the_host": {"cells": "3 periodic cells with no surface, chosen from four or five for a low energy and no strong Bragg peak, though so small a cell can be partly ordered or demixed. Learned potentials quenched them from the melt (NEP89, under 1 GPa, at about 4 and 60 K/ps). The learned PET-MAD-S 1.6 annealed each briefly and kept whichever of 570 or more local disturbances, swaps of unlike atoms among them, lowered it, and r²SCAN relaxed it to about zero stress. Such a glass can still settle further, and a deposited film can be more porous, less pure or crystalline.", "atoms_in_a_cell": {"Si": 25, "Ta": 40, "W": 35}, "in_r²SCAN_without_spin": {"density_g_cm3": 14.7, "one_cell's_rough_bulk_modulus_GPa": 240, "states_at_the_Fermi_level_per_eV_and_atom": 0.52, "mean_Bader_charges_e": {"Si": -0.92, "Ta": 0.78, "W": -0.23}}}, "over_the_hops": {"on_Ta_sites": {"substitution_energy_eV": {"count": 2, "mean": {"r²SCAN": 1.49, "PBEsol": 1.22, "RPBE": 1.34}, "r²SCAN's_range": [1.43, 1.54], "r²SCAN's_standard_error": 0.06, "methods'_agreement_beyond_0.05_eV": {"on_each_member's_sign": {"agree": 2, "disagree": 0}, "on_each_pair's_order": {"agree": 1, "disagree": 0}}}, "binding_to_the_vacancy_eV": {"count": 1, "mean": {"r²SCAN": 1.12, "PBEsol": 1.0, "RPBE": 1.0}, "methods'_agreement_beyond_0.05_eV": {"on_each_member's_sign": {"agree": 1, "disagree": 0}}}, "barrier_eV": {"count": 1, "mean": {"r²SCAN": 0.29, "PBEsol": 0.32, "RPBE": 0.23}, "methods'_agreement_beyond_0.05_eV": {"on_each_member's_sign": {"agree": 1, "disagree": 0}}}, "activation_over_the_host's_own_atom_eV": {"count": 1, "mean": {"r²SCAN": -2.24, "PBEsol": -2.02, "RPBE": -2.02}, "methods'_agreement_beyond_0.05_eV": {"on_each_member's_sign": {"agree": 1, "disagree": 0}}}}, "on_W_sites": {"substitution_energy_eV": {"count": 2, "mean": {"r²SCAN": 1.42, "PBEsol": 1.25, "RPBE": 1.31}, "r²SCAN's_range": [1.12, 1.73], "r²SCAN's_standard_error": 0.31, "methods'_agreement_beyond_0.05_eV": {"on_each_member's_sign": {"agree": 2, "disagree": 0}, "on_each_pair's_order": {"agree": 1, "disagree": 0}}}, "binding_to_the_vacancy_eV": null, "barrier_eV": {"count": 1, "mean": {"r²SCAN": 1.57, "PBEsol": 1.5, "RPBE": 1.45}, "methods'_agreement_beyond_0.05_eV": {"on_each_member's_sign": {"agree": 1, "disagree": 0}}}, "activation_over_the_host's_own_atom_eV": null}}, "hops": [{"hop": 1, "cell": 1, "between_sites_of": "Ta", "no_barrier": "From both sites the guest relaxed to within 1 Å of one place, so it makes no hop between them.", "no_binding": "The guest's places with and without the vacancy are 2.6 Å apart, so the difference between two sites would count as binding.", "doubts": ["At the start, the guest lies over 1 Å from its place in the hop of the host's own atom."], "substitution_energy_eV": {"r²SCAN": 1.43, "PBEsol": 1.19, "RPBE": 1.31}, "barrier_of_the_host's_own_atom_eV": {"r²SCAN": 0.47, "PBEsol": 0.41, "RPBE": 0.42}, "vacancy's_formation_energy_with_no_guest_eV": {"r²SCAN": 3.08, "PBEsol": 3.1, "RPBE": 2.87}, "in_r²SCAN": {"with_no_vacancy": {"distance_from_the_site_Å": 0.1, "neighbours": {"Si": {"count": 4, "shortest_Å": 2.61, "mean_Å": 2.85}, "Ta": {"count": 6, "shortest_Å": 2.98, "mean_Å": 3.17}, "W": {"count": 5, "shortest_Å": 2.92, "mean_Å": 3.22}}, "charge_e": 1.36, "volume_Å³": 13.4, "moment_μB": 0.0}, "at_the_start": {"neighbours": {"Si": {"count": 3, "shortest_Å": 2.76, "mean_Å": 2.88}, "Ta": {"count": 5, "shortest_Å": 3.16, "mean_Å": 3.27}, "W": {"count": 7, "shortest_Å": 2.99, "mean_Å": 3.29}}, "charge_e": 1.54, "volume_Å³": 14.3, "moment_μB": 0.0, "atoms_near": "Si -0.38 -2.47 1.18; Si -1.36 2.32 -0.70; W 1.14 2.75 -0.23; W -1.21 -1.40 -2.47; Si 2.36 1.29 1.56; W 1.98 -2.34 -0.59; Ta 1.70 -1.26 2.34; Ta -2.70 -1.72 0.00; Ta 0.08 1.64 -2.75; W -2.71 1.21 1.22; W 1.94 -0.45 -2.68; Ta 3.39 -0.11 -0.31; Ta -1.77 -0.85 2.79; W -2.92 0.60 -1.86"}}}, {"hop": 2, "cell": 1, "between_sites_of": "W", "no_barrier": "From both sites the guest relaxed to within 1 Å of one place, so it makes no hop between them.", "no_binding": "The guest's places with and without the vacancy are 2.1 Å apart, so the difference between two sites would count as binding.", "doubts": ["At the start, the guest lies over 1 Å from its place in the hop of the host's own atom."], "substitution_energy_eV": {"r²SCAN": 1.12, "PBEsol": 0.99, "RPBE": 1.03}, "barrier_of_the_host's_own_atom_eV": {"r²SCAN": 0.33, "PBEsol": 0.24, "RPBE": 0.26}, "vacancy's_formation_energy_with_no_guest_eV": {"r²SCAN": 2.27, "PBEsol": 2.39, "RPBE": 2.11}, "in_r²SCAN": {"with_no_vacancy": {"distance_from_the_site_Å": 0.2, "neighbours": {"Si": {"count": 3, "shortest_Å": 2.51, "mean_Å": 2.69}, "Ta": {"count": 8, "shortest_Å": 2.79, "mean_Å": 3.31}, "W": {"count": 5, "shortest_Å": 2.81, "mean_Å": 3.25}}, "charge_e": 1.31, "volume_Å³": 13.4, "moment_μB": 0.0}, "at_the_start": {"neighbours": {"Si": {"count": 3, "shortest_Å": 2.91, "mean_Å": 3.08}, "Ta": {"count": 8, "shortest_Å": 2.93, "mean_Å": 3.32}, "W": {"count": 4, "shortest_Å": 2.88, "mean_Å": 3.1}}, "charge_e": 1.39, "volume_Å³": 14.3, "moment_μB": 0.0, "atoms_near": "W -1.19 -1.02 2.42; Si -0.85 -2.77 0.31; W 2.08 1.90 0.78; Ta -0.23 1.58 2.45; W 1.89 -0.19 -2.28; Ta -0.98 -0.81 -2.71; Si -2.20 1.44 -1.54; Ta -2.80 -1.26 -0.35; Ta 2.08 -0.42 2.41; Ta 1.81 -2.64 -0.41; Si -0.10 3.25 0.21; Ta 0.25 2.39 -2.40"}}}, {"hop": 3, "cell": 2, "between_sites_of": "W", "no_binding": "The guest's places with and without the vacancy are 1.6 Å apart, so the difference between two sites might count as binding.", "doubts": ["At the start, the guest lies over 1 Å from its place in the hop of the host's own atom.", "Some of these results are doubtful; see the notes after them."], "barrier_eV": {"r²SCAN": 1.57, "PBEsol": 1.5, "RPBE": 1.45}, "end_over_start_eV": {"r²SCAN": 1.57, "PBEsol": 1.5, "RPBE": 1.45}, "substitution_energy_eV": {"r²SCAN": 1.73, "PBEsol": 1.5, "RPBE": 1.6}, "barrier_of_the_host's_own_atom_eV": {"r²SCAN": 2.77, "PBEsol": 2.74, "RPBE": 2.59}, "vacancy's_formation_energy_with_no_guest_eV": {"r²SCAN": 1.08, "PBEsol": 1.14, "RPBE": 1.03}, "log10_of_the_hop's_rate_per_s": {"100 °C": {"r²SCAN": -8.4, "PBEsol": -7.3, "RPBE": -6.7, "spread": 1.7}, "400 °C": {"r²SCAN": 1.4, "PBEsol": 1.9, "RPBE": 2.3, "spread": 0.9}}, "in_r²SCAN": {"with_no_vacancy": {"distance_from_the_site_Å": 0.1, "neighbours": {"Si": {"count": 3, "shortest_Å": 2.75, "mean_Å": 2.88}, "Ta": {"count": 7, "shortest_Å": 2.79, "mean_Å": 3.18}, "W": {"count": 4, "shortest_Å": 2.7, "mean_Å": 2.93}}, "charge_e": 1.25, "volume_Å³": 13.2, "moment_μB": 0.0}, "at_the_start": {"neighbours": {"Si": {"count": 2, "shortest_Å": 2.85, "mean_Å": 3.04}, "Ta": {"count": 9, "shortest_Å": 2.78, "mean_Å": 3.29}, "W": {"count": 4, "shortest_Å": 3.51, "mean_Å": 3.69}}, "charge_e": 1.35, "volume_Å³": 15.7, "moment_μB": 0.0, "atoms_near": "Ta 2.35 -0.71 1.31; Ta -1.52 1.77 -1.58; Si -1.59 -1.60 1.75; Ta 1.48 1.56 -2.23; Ta -2.50 0.73 1.80; Ta -2.90 -1.22 -0.61; Si 2.69 1.78 0.00; Ta 0.60 -3.05 -1.09; Ta 0.15 -0.46 3.30; W 2.30 -1.22 -2.36; Si -1.40 -1.96 -2.60; W 1.77 2.00 2.36"}, "at_the_top": {"neighbours": {"Si": {"count": 3, "shortest_Å": 2.66, "mean_Å": 2.88}, "Ta": {"count": 7, "shortest_Å": 2.73, "mean_Å": 3.11}, "W": {"count": 2, "shortest_Å": 2.85, "mean_Å": 3.2}}, "charge_e": 1.16, "volume_Å³": 14.7, "moment_μB": 0.0, "atoms_near": "Si -0.74 -0.96 2.36; Ta 1.52 2.03 -1.01; Ta -1.66 2.19 -0.14; W 2.40 -0.97 -1.20; Si -1.42 -2.20 -1.18; Ta -0.33 1.01 -2.80; Ta 0.71 -2.87 0.73; Ta -2.88 -1.00 0.66; Si -2.57 0.21 -1.76; Ta 2.04 -0.40 2.41; W 0.60 -2.30 -2.62"}, "moving_most_across_the_top": "the guest", "at_the_end": {"neighbours": {"Si": {"count": 3, "shortest_Å": 2.66, "mean_Å": 2.88}, "Ta": {"count": 7, "shortest_Å": 2.73, "mean_Å": 3.11}, "W": {"count": 2, "shortest_Å": 2.85, "mean_Å": 3.2}}, "charge_e": 1.16, "volume_Å³": 14.7, "moment_μB": 0.0}, "jump_Å": 1.27, "neighbours_left_behind": 6, "other_atoms_that_moved_over_1_Å": ["Si 1.1"], "band": [[0.0, 0.0], [0.1, 0.11], [0.1, 0.2], [0.1, 0.09], [0.2, 0.06], [0.3, 0.29], [0.5, 0.81], [0.6, 1.17], [1.0, 1.57], [1.3, 1.6]], "band's_warnings": ["barrier_unreliable"], "moved_with_spin": false, "rise_in_the_cell's_pressure_from_start_to_top_GPa": 0.48, "estimated_change_at_a_relaxed_volume_eV": {"barrier": -0.01}}, "notes_on_the_results": {"doubts": ["The end lies under 0.05 eV below the top, on the band or in the single points, so the guest may fall straight back."]}}, {"hop": 4, "cell": 3, "between_sites_of": "Ta", "barrier_eV": {"r²SCAN": 0.29, "PBEsol": 0.32, "RPBE": 0.23}, "end_over_start_eV": {"r²SCAN": 0.08, "PBEsol": 0.13, "RPBE": 0.04}, "substitution_energy_eV": {"r²SCAN": 1.54, "PBEsol": 1.26, "RPBE": 1.36}, "binding_to_the_vacancy_eV": {"r²SCAN": 1.12, "PBEsol": 1.0, "RPBE": 1.0}, "activation_over_the_host's_own_atom_eV": {"r²SCAN": -2.24, "PBEsol": -2.02, "RPBE": -2.02}, "barrier_of_the_host's_own_atom_eV": {"r²SCAN": 1.41, "PBEsol": 1.34, "RPBE": 1.25}, "vacancy's_formation_energy_with_no_guest_eV": {"r²SCAN": 2.66, "PBEsol": 2.61, "RPBE": 2.42}, "log10_of_the_hop's_rate_per_s": {"100 °C": {"r²SCAN": 8.9, "PBEsol": 8.6, "RPBE": 9.8, "spread": 1.2}, "400 °C": {"r²SCAN": 11.0, "PBEsol": 10.7, "RPBE": 11.4, "spread": 0.7}}, "in_r²SCAN": {"with_no_vacancy": {"distance_from_the_site_Å": 0.1, "neighbours": {"Si": {"count": 5, "shortest_Å": 2.7, "mean_Å": 2.8}, "Ta": {"count": 5, "shortest_Å": 2.77, "mean_Å": 3.12}, "W": {"count": 5, "shortest_Å": 2.93, "mean_Å": 3.07}}, "charge_e": 1.36, "volume_Å³": 12.6, "moment_μB": 0.0}, "at_the_start": {"neighbours": {"Si": {"count": 5, "shortest_Å": 2.71, "mean_Å": 2.86}, "Ta": {"count": 4, "shortest_Å": 2.91, "mean_Å": 3.27}, "W": {"count": 7, "shortest_Å": 2.89, "mean_Å": 3.37}}, "charge_e": 1.49, "volume_Å³": 13.8, "moment_μB": 0.0, "atoms_near": "Si 1.55 0.76 2.08; Si -0.67 1.91 1.87; Si 0.52 -2.69 -0.28; W 0.54 -1.05 -2.64; Ta -1.85 0.77 -2.11; Si -2.78 -0.85 -0.26; W 0.53 -1.93 2.36; Ta 0.88 2.03 -2.25; Si -1.03 2.90 -0.72; W 1.28 2.84 0.59; W -2.20 -0.17 2.30; W -2.91 1.73 0.44; Ta -1.56 -2.41 -1.89; Ta -1.89 -2.73 1.34"}, "at_the_top": {"neighbours": {"Si": {"count": 3, "shortest_Å": 2.65, "mean_Å": 2.89}, "Ta": {"count": 3, "shortest_Å": 3.15, "mean_Å": 3.47}, "W": {"count": 8, "shortest_Å": 2.92, "mean_Å": 3.29}}, "charge_e": 1.57, "volume_Å³": 14.7, "moment_μB": 0.0, "atoms_near": "Si 0.36 1.03 2.42; Si -0.63 -2.66 -0.01; W -0.65 -0.67 -2.76; Ta -0.16 2.32 -2.13; W -0.56 -1.74 2.57; W 0.25 3.06 0.75; W 1.91 0.19 -2.53; W 2.52 1.90 -0.54; W 1.79 -2.31 -1.49; Si -1.73 2.04 1.92; Ta -2.77 0.90 -1.90"}, "moving_most_across_the_top": "the guest", "at_the_end": {"neighbours": {"Si": {"count": 3, "shortest_Å": 2.6, "mean_Å": 2.78}, "Ta": {"count": 2, "shortest_Å": 3.28, "mean_Å": 3.6}, "W": {"count": 9, "shortest_Å": 2.86, "mean_Å": 3.15}}, "charge_e": 1.5, "volume_Å³": 14.0, "moment_μB": 0.0}, "jump_Å": 1.78, "neighbours_left_behind": 8, "other_atoms_that_moved_over_1_Å": [], "band": [[0.0, 0.0], [0.1, 0.03], [0.5, 0.15], [1.1, 0.27], [1.4, 0.24], [1.6, 0.17], [1.8, 0.14]], "moved_with_spin": false, "rise_in_the_cell's_pressure_from_start_to_top_GPa": 0.35, "estimated_change_at_a_relaxed_volume_eV": {"barrier": 0.0}}}], "run_times": ["r²SCAN relaxations and elastic bands in our DFT code, for a hop into a vacancy, 6 runs (99 atoms): 19 to 71 s each on one H100.", "searches for lower electronic states, and single points in r²SCAN, PBEsol and RPBE, in our DFT code, 6 runs (99 to 100 atoms): 38 to 137 s each on one H200.", "a search for paths on the learned potential PET-MAD-S 1.6, 4 runs (99 atoms): 62 to 468 s each on 4 vCPUs (AMD EPYC, Intel Xeon).", "searches for lower electronic states, and single points in r²SCAN, PBEsol and RPBE, in our DFT code, 9 runs (99 to 100 atoms): 43 to 141 s each on one H100.", "r²SCAN relaxations in our DFT code, of a guest on the host's site, 4 runs (100 atoms): 214 to 286 s each on 8 vCPUs (AMD EPYC 9755).", "r²SCAN relaxations and elastic bands in our DFT code, for a hop into a vacancy, 2 runs (99 atoms): 36 to 38 s each on one H200.", "r²SCAN relaxation of an element's crystal in our DFT code, 3 runs (1 to 2 atoms): 9 to 22 s each on 8 vCPUs (AMD EPYC).", "PBEsol relaxation of an element's crystal in our DFT code, 3 runs (1 to 2 atoms): 7 to 14 s each on 8 vCPUs (AMD EPYC).", "RPBE relaxation of an element's crystal in our DFT code, 3 runs (1 to 2 atoms): 8 to 13 s each on 8 vCPUs (AMD EPYC)."]}